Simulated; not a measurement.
{"subject": "A step of wet etching: the Si–N bond of Si(NH₂)₂(OH)–NHSiH₃, attacked in water by H₃O⁺ (hydrolysis), with 3 further water molecules", "context": "The cluster is a free molecule that stands for one site of silicon nitride, with no lattice to hold it. The etchant is met in acid baths. Clusters and etchants are crossed systematically, so this needn't be a workable etch, and one step's rate isn't a film's etch rate.", "cluster_smiles": "N[Si:1](N)(O)[NH:2][SiH3]", "etchant_smiles": "[OH3+:3]", "numbered_atoms": "1 is the centre, 2 leaves it, and 3 or an atom like it attacks. Protons on N, O, S and halogens are free to move, so the names are of the starting forms.", "total_charge": 1, "method": {"search": "A learned potential (OrbMol-v2), with a correction for the solvent that we fitted to DFT, searched at random for the complexes, intermediates and saddles, with protons passing directly or by way of the other molecules. It kept only paths on which the named etchant breaks the named bond, though a water may bind the centre too, and which leave the cluster's other bonds whole. So an attack by another of the molecules, on another bond or on a capping group may be faster. Most of that search ran on a quicker network that we taught to copy the potential, which then refined the lowest. All structures are closed shells, so no path by way of radicals, or of the solid's own electrons and holes, was searched.", "structures_and_vibrations": "B3LYP-D4 in PySCF, in a C-PCM continuum of water with SMD's radii (but at least 2 Å for metals), then converged the lowest candidates, followed each saddle downhill to both its ends by relaxations in short steps, and gave the vibrations, by differences of its forces. Its basis is def2-SVP on H to F, and def2-TZVP on heavier atoms without the main groups' f functions, with diffuse functions on N, chalcogens and halogens. Every structure, vibration and energy here is from DFT or beyond. ", "energies": "Final energies are single points by PySCF, in the def2-TZVPD basis with density fitting, in SMD's continuum of water at 25 °C, with SMD18's radii for Br and I and at least 2 Å for each metal. Elements past Kr have def2's scalar-relativistic core potentials, and there is no other relativity, no spin–orbit coupling and no counterpoise correction. The second continuum is C-PCM, with 1.2 times the van der Waals radii (1.32 Å for H, and at least 2.4 Å for metals) and no surface tensions. The values in a vacuum are on the same structures. There most ions with two or more negative charges don't bind their last electrons, which only the basis holds in. CCSD(T) is a composite estimate of its basis limit in a vacuum, with ωB97M-V's solvation energy added: Hartree–Fock in quadruple zeta, MP2's correlation extrapolated from triple and quadruple zeta (both by PySCF), and Psi4's DLPNO-CCSD(T) less its local MP2 in triple zeta, with its normal cut-offs, but for a tight one on pairs and looser ones on triples. The bases are jun-cc-pV(n+d)Z for H, B to F and Al to Cl, cc-pwCVnZ for the d block, and aug-cc-pwCVnZ less its highest diffuse shell for the heavier p block, with core potentials from Cu on. The d block's outer cores and the heavier p block's d shells are correlated, and other cores are frozen. On 14 small reactions of ours, the local approximation was 0.014 eV (0.6% of their mean size) from canonical CCSD(T) on average, and at most 0.04 eV (3%), and bound every complex a little too weakly.", "charges_and_bond_orders": "Charges, Wiberg's bond orders (both in intrinsic atomic orbitals) and frontier levels are ωB97M-V's in SMD. Atoms are numbered by their lines in that point's own structure, and angles are in degrees.", "free_energies": "A free energy adds to each method's energy the zero-point and thermal terms of a rigid rotor and harmonic oscillator, with Grimme's free-rotor entropy for soft modes, at 1 mol/L. Each state is the lowest arrangement that was found for it, with no symmetry number or entropy of conformers, so values are for one bond. Changes of conformer and of hydrogen bonds, the moves of protons away from an intermediate's centre or within the reactants' and products' complexes, and a metal's uptake of water are all taken to be fast.", "barriers_and_rates": "The barrier is the largest rise in free energy along the path, from the separate reactants, their complex, or any intermediate that is reached before that rise's top. B3LYP-D4, with estimated thermal terms, judges which minima off the path are so reached. But where such a minimum seemed deep enough to raise the barrier, and its way in lay within about 30 kJ/mol of that top, ωB97M-V at 25 °C settles it for all methods. Every method's barrier is along the path that is lowest by ωB97M-V, which needn't be its own lowest. Rates are Eyring's, with no tunnelling or recrossing. The continuum is that of pure water at 25 °C at every temperature, which is a rough stand-in for a hot or concentrated bath, and its own entropy is counted in the energy. Bringing molecules together costs a gas's entropy here, so a barrier from the separate reactants probably grows too fast with temperature, by roughly 15 kJ/mol in 100 K, and these rates give no reliable activation energy."}, "known_errors": "These calculations missed their check against measurements, in every method. On 31 measured rates of molecules in water, ωB97M-V's barriers are 13 kJ/mol (17%) off on average, which is over a hundredfold in rate. It orders 49 of 53 clearly different pairs of molecules' rates rightly, but its differences are about as far off as the measured ones are large. Against 19 etch rates of Si, Ge and their compounds, each taken as one site's barrier, it's 27 kJ/mol (30%) off, and orders only 16 of 21 clear pairs rightly, so it doesn't predict selectivities. Its 22 activation energies are 30 kJ/mol (51%) too low on average. No molecule tested an oxidation, fluoride's attack on Si, or any bond of Si or Ge but Si–O, and nothing tested HfO₂, ZrO₂, a low-k film or any III–V compound but AlN. For Si–N bonds, ωB97M-V's barriers are 38 kJ/mol (40%) too low on average against six etch rates of silicon nitride, and they wrongly make it faster than silica in dilute HF. Water's own path also runs in such a bath, so a barrier above water's doesn't mean that this etchant slows the step. In our own tests, three new searches in place of the one, with an earlier and less thorough way of following them up, moved 102 barriers by 4 kJ/mol (6%) on average, 13 of them by over 10, and by at most 26. Converging and vibrating the structures again in a triple-zeta basis on every atom moved 21 smaller cases' barriers by 1.2 kJ/mol (1.4%) on average, and by at most 4. The forces leave out the grid's response. Adding it, on a finer grid, moved 34 structures' free energies by 0.3 kJ/mol on average (0.4% of a typical barrier), and by at most 3.", "separate_reactants": {"about": "The zero of every level is the cluster alone at 1 mol/L, and the etchant together with its waters at 1 mol/L, each in the continuum.", "cluster": {"centre": "Si2", "centre's_charge": 1.8, "centre's_neighbours": [{"atoms": "Si2–N5", "group": "NH(Si), which leaves", "length_ang": 1.723, "bond_order": 0.75, "charge": -1.21, "hydrogen_bonds_accepted": 0}, {"atoms": "Si2–N1", "group": "NH₂", "length_ang": 1.705, "bond_order": 0.84, "charge": -1.05, "hydrogen_bonds_accepted": 0, "angle_from_the_leaving_atom": 107}, {"atoms": "Si2–N3", "group": "NH₂", "length_ang": 1.713, "bond_order": 0.81, "charge": -1.06, "hydrogen_bonds_accepted": 0, "angle_from_the_leaving_atom": 121}, {"atoms": "Si2–O4", "group": "OH", "length_ang": 1.667, "bond_order": 0.7, "charge": -0.92, "hydrogen_bonds_accepted": 0, "angle_from_the_leaving_atom": 100}], "highest_filled_eV": -9.376, "lowest_empty_eV": 0.776}, "etchant_with_its_waters": {"molecules": "H₃O⁺ + 3 H₂O", "highest_filled_eV": -12.24, "imaginary_modes_counted_as_real_per_cm": ["30i"]}}, "mechanism": "associative: the centre takes a new group, and the bond breaks afterwards", "lowest_path_found": [{"point": "the reactants' complex", "molecules": "Si₂H₁₀N₃O⁺ + 4 H₂O", "free_energy_at_25_C_kJ_per_mol": {"ωB97M-V": -17.6, "PBE0-D3(BJ)": -25.8, "r²SCAN-D4": -24.2, "LC-ωPBE-D3(BJ)": -17.8, "CCSD(T)": -17.9, "ωB97M-V in C-PCM": -23.9}, "energy_without_thermal_terms_by_ωB97M-V_kJ_per_mol": -88.6, "centre": "Si2", "centre's_charge": 1.84, "centre's_neighbours": [{"atoms": "Si2–N5", "group": "NH(Si), which leaves", "length_ang": 1.695, "bond_order": 0.83, "charge": -1.2, "hydrogen_bonds_accepted": 0}, {"atoms": "Si2–N1", "group": "NH₃", "length_ang": 1.84, "bond_order": 0.54, "charge": -0.81, "hydrogen_bonds_accepted": 0, "angle_from_the_leaving_atom": 108}, {"atoms": "Si2–N3", "group": "NH₂", "length_ang": 1.711, "bond_order": 0.82, "charge": -1.02, "hydrogen_bonds_accepted": 1, "angle_from_the_leaving_atom": 118}, {"atoms": "Si2–O4", "group": "OH", "length_ang": 1.612, "bond_order": 0.84, "charge": -0.92, "hydrogen_bonds_accepted": 0, "angle_from_the_leaving_atom": 107}], "imaginary_modes_counted_as_real_per_cm": ["53i", "8i"]}, {"point": "saddle 1", "what": "Between the two ends of its descents, Si2–O8 forms.", "unstable_mode_per_cm": "96i", "that_mode_mostly_changes": ["Si2–O8"], "free_energy_at_25_C_kJ_per_mol": {"ωB97M-V": 0.7, "PBE0-D3(BJ)": 1.4, "r²SCAN-D4": -1.6, "LC-ωPBE-D3(BJ)": 3.0, "CCSD(T)": 3.6, "ωB97M-V in C-PCM": -5.6}, "energy_without_thermal_terms_by_ωB97M-V_kJ_per_mol": -78.9, "centre": "Si2", "centre's_charge": 1.8, "centre's_neighbours": [{"atoms": "Si2–N5", "group": "NH(Si), which leaves", "length_ang": 1.706, "bond_order": 0.79, "charge": -1.2, "hydrogen_bonds_accepted": 0}, {"atoms": "Si2–N1", "group": "NH₃", "length_ang": 1.888, "bond_order": 0.5, "charge": -0.77, "hydrogen_bonds_accepted": 0, "angle_from_the_leaving_atom": 100}, {"atoms": "Si2–N3", "group": "NH₂", "length_ang": 1.716, "bond_order": 0.81, "charge": -1.01, "hydrogen_bonds_accepted": 1, "angle_from_the_leaving_atom": 119}, {"atoms": "Si2–O4", "group": "OH", "length_ang": 1.623, "bond_order": 0.81, "charge": -0.92, "hydrogen_bonds_accepted": 0, "angle_from_the_leaving_atom": 117}, {"atoms": "Si2–O8", "group": "OH₂", "length_ang": 2.446, "bond_order": 0.16, "charge": -0.75, "hydrogen_bonds_accepted": 0, "angle_from_the_leaving_atom": 85}]}, {"point": "intermediate 1", "what": "an adduct", "molecules": "Si₂H₁₂N₃O₂⁺ + 3 H₂O", "free_energy_at_25_C_kJ_per_mol": {"ωB97M-V": -18.0, "PBE0-D3(BJ)": -19.7, "r²SCAN-D4": -22.3, "LC-ωPBE-D3(BJ)": -20.2, "CCSD(T)": -16.0, "ωB97M-V in C-PCM": -21.0}, "energy_without_thermal_terms_by_ωB97M-V_kJ_per_mol": -100.4, "centre": "Si2", "centre's_charge": 1.77, "centre's_neighbours": [{"atoms": "Si2–N5", "group": "NH(Si), which leaves", "length_ang": 1.727, "bond_order": 0.77, "charge": -1.19, "hydrogen_bonds_accepted": 0}, {"atoms": "Si2–N1", "group": "NH₃", "length_ang": 1.96, "bond_order": 0.45, "charge": -0.76, "hydrogen_bonds_accepted": 0, "angle_from_the_leaving_atom": 92}, {"atoms": "Si2–N3", "group": "NH₂", "length_ang": 1.74, "bond_order": 0.76, "charge": -1.01, "hydrogen_bonds_accepted": 1, "angle_from_the_leaving_atom": 120}, {"atoms": "Si2–O4", "group": "OH₂", "length_ang": 1.904, "bond_order": 0.4, "charge": -0.7, "hydrogen_bonds_accepted": 0, "angle_from_the_leaving_atom": 89}, {"atoms": "Si2–O8", "group": "OH", "length_ang": 1.663, "bond_order": 0.73, "charge": -0.92, "hydrogen_bonds_accepted": 0, "angle_from_the_leaving_atom": 119}]}, {"point": "saddle 2", "what": "Between the two ends of its descents, H22 moves from O9 to O7, H25 moves from O4 to O9 and H27 moves from O7 to N3.", "unstable_mode_per_cm": "742i", "that_mode_mostly_changes": ["O7–H22", "O9–H22"], "free_energy_at_25_C_kJ_per_mol": {"ωB97M-V": 1.2, "PBE0-D3(BJ)": -8.2, "r²SCAN-D4": -15.5, "LC-ωPBE-D3(BJ)": -4.1, "CCSD(T)": 6.9, "ωB97M-V in C-PCM": -1.0}, "energy_without_thermal_terms_by_ωB97M-V_kJ_per_mol": -74.8, "centre": "Si2", "centre's_charge": 1.77, "centre's_neighbours": [{"atoms": "Si2–N5", "group": "NH(Si), which leaves", "length_ang": 1.735, "bond_order": 0.75, "charge": -1.18, "hydrogen_bonds_accepted": 0}, {"atoms": "Si2–N1", "group": "NH₃", "length_ang": 2.034, "bond_order": 0.39, "charge": -0.77, "hydrogen_bonds_accepted": 0, "angle_from_the_leaving_atom": 88}, {"atoms": "Si2–N3", "group": "NH₂", "length_ang": 1.774, "bond_order": 0.69, "charge": -0.98, "hydrogen_bonds_accepted": 1, "angle_from_the_leaving_atom": 119}, {"atoms": "Si2–O4", "group": "OH", "length_ang": 1.768, "bond_order": 0.55, "charge": -0.86, "hydrogen_bonds_accepted": 1, "angle_from_the_leaving_atom": 92}, {"atoms": "Si2–O8", "group": "OH", "length_ang": 1.676, "bond_order": 0.72, "charge": -0.93, "hydrogen_bonds_accepted": 0, "angle_from_the_leaving_atom": 121}], "other_changing_bonds": [{"atoms": "N3–H27", "length_ang": 1.604, "bond_order": 0.21}, {"atoms": "O4–H25", "length_ang": 1.51, "bond_order": 0.2}, {"atoms": "O7–H22", "length_ang": 1.229, "bond_order": 0.4}, {"atoms": "O7–H27", "length_ang": 1.048, "bond_order": 0.63}, {"atoms": "O9–H22", "length_ang": 1.196, "bond_order": 0.43}, {"atoms": "O9–H25", "length_ang": 1.037, "bond_order": 0.64}]}, {"point": "intermediate 2", "what": "an adduct", "molecules": "Si₂H₁₂N₃O₂⁺ + 3 H₂O", "free_energy_at_25_C_kJ_per_mol": {"ωB97M-V": -64.4, "PBE0-D3(BJ)": -66.5, "r²SCAN-D4": -69.7, "LC-ωPBE-D3(BJ)": -67.6, "CCSD(T)": -66.1, "ωB97M-V in C-PCM": -65.6}, "energy_without_thermal_terms_by_ωB97M-V_kJ_per_mol": -153.4, "centre": "Si2", "centre's_charge": 1.79, "centre's_neighbours": [{"atoms": "Si2–N5", "group": "NH(Si), which leaves", "length_ang": 1.746, "bond_order": 0.73, "charge": -1.18, "hydrogen_bonds_accepted": 1}, {"atoms": "Si2–N1", "group": "NH₃", "length_ang": 1.985, "bond_order": 0.43, "charge": -0.76, "hydrogen_bonds_accepted": 0, "angle_from_the_leaving_atom": 92}, {"atoms": "Si2–N3", "group": "NH₃", "length_ang": 1.952, "bond_order": 0.46, "charge": -0.77, "hydrogen_bonds_accepted": 0, "angle_from_the_leaving_atom": 91}, {"atoms": "Si2–O4", "group": "OH", "length_ang": 1.666, "bond_order": 0.72, "charge": -0.91, "hydrogen_bonds_accepted": 0, "angle_from_the_leaving_atom": 120}, {"atoms": "Si2–O7", "group": "OH", "length_ang": 1.65, "bond_order": 0.75, "charge": -0.93, "hydrogen_bonds_accepted": 0, "angle_from_the_leaving_atom": 120}]}, {"point": "saddle 3", "what": "Between the two ends of its descents, Si2–O7 forms.", "unstable_mode_per_cm": "97i", "that_mode_mostly_changes": ["Si2–O7"], "free_energy_at_25_C_kJ_per_mol": {"ωB97M-V": -18.1, "PBE0-D3(BJ)": -13.9, "r²SCAN-D4": -20.0, "LC-ωPBE-D3(BJ)": -18.6, "CCSD(T)": -15.4, "ωB97M-V in C-PCM": -20.7}, "energy_without_thermal_terms_by_ωB97M-V_kJ_per_mol": -107.7, "centre": "Si2", "centre's_charge": 1.77, "centre's_neighbours": [{"atoms": "Si2–N5", "group": "NH(Si), which leaves", "length_ang": 1.744, "bond_order": 0.71, "charge": -1.2, "hydrogen_bonds_accepted": 0}, {"atoms": "Si2–N1", "group": "NH₃", "length_ang": 1.951, "bond_order": 0.47, "charge": -0.75, "hydrogen_bonds_accepted": 0, "angle_from_the_leaving_atom": 97}, {"atoms": "Si2–N3", "group": "NH₃", "length_ang": 1.957, "bond_order": 0.47, "charge": -0.75, "hydrogen_bonds_accepted": 0, "angle_from_the_leaving_atom": 94}, {"atoms": "Si2–O4", "group": "OH", "length_ang": 1.703, "bond_order": 0.67, "charge": -0.92, "hydrogen_bonds_accepted": 0, "angle_from_the_leaving_atom": 108}, {"atoms": "Si2–O7", "group": "OH₂", "length_ang": 2.413, "bond_order": 0.17, "charge": -0.76, "hydrogen_bonds_accepted": 0, "angle_from_the_leaving_atom": 170}, {"atoms": "Si2–O10", "group": "OH", "length_ang": 1.71, "bond_order": 0.63, "charge": -0.87, "hydrogen_bonds_accepted": 1, "angle_from_the_leaving_atom": 100}]}, {"point": "intermediate 3", "what": "an adduct", "molecules": "Si₂H₁₄N₃O₃⁺ + 2 H₂O", "free_energy_at_25_C_kJ_per_mol": {"ωB97M-V": -26.0, "PBE0-D3(BJ)": -23.7, "r²SCAN-D4": -30.0, "LC-ωPBE-D3(BJ)": -29.3, "CCSD(T)": -22.2, "ωB97M-V in C-PCM": -28.8}, "energy_without_thermal_terms_by_ωB97M-V_kJ_per_mol": -118.5, "centre": "Si2", "centre's_charge": 1.75, "centre's_neighbours": [{"atoms": "Si2–N5", "group": "NH(Si), which leaves", "length_ang": 1.773, "bond_order": 0.68, "charge": -1.19, "hydrogen_bonds_accepted": 0}, {"atoms": "Si2–N1", "group": "NH₃", "length_ang": 1.979, "bond_order": 0.45, "charge": -0.75, "hydrogen_bonds_accepted": 0, "angle_from_the_leaving_atom": 91}, {"atoms": "Si2–N3", "group": "NH₃", "length_ang": 1.973, "bond_order": 0.45, "charge": -0.75, "hydrogen_bonds_accepted": 0, "angle_from_the_leaving_atom": 93}, {"atoms": "Si2–O4", "group": "OH", "length_ang": 1.727, "bond_order": 0.62, "charge": -0.95, "hydrogen_bonds_accepted": 0, "angle_from_the_leaving_atom": 101}, {"atoms": "Si2–O7", "group": "OH₂", "length_ang": 1.982, "bond_order": 0.36, "charge": -0.7, "hydrogen_bonds_accepted": 0, "angle_from_the_leaving_atom": 173}, {"atoms": "Si2–O10", "group": "OH", "length_ang": 1.737, "bond_order": 0.59, "charge": -0.88, "hydrogen_bonds_accepted": 1, "angle_from_the_leaving_atom": 95}]}, {"point": "saddle 4", "what": "Between the two ends of its descents, H21 moves from O8 to N5 and H22 moves from O10 to O8.", "unstable_mode_per_cm": "1327i", "that_mode_mostly_changes": ["N5–H21", "O8–H21", "O8–H22", "O10–H22"], "free_energy_at_25_C_kJ_per_mol": {"ωB97M-V": -3.8, "PBE0-D3(BJ)": -13.5, "r²SCAN-D4": -25.6, "LC-ωPBE-D3(BJ)": -15.9, "CCSD(T)": 3.1, "ωB97M-V in C-PCM": -9.1}, "energy_without_thermal_terms_by_ωB97M-V_kJ_per_mol": -84.0, "centre": "Si2", "centre's_charge": 1.75, "centre's_neighbours": [{"atoms": "Si2–N5", "group": "NH(Si), which leaves", "length_ang": 1.887, "bond_order": 0.55, "charge": -1.05, "hydrogen_bonds_accepted": 1}, {"atoms": "Si2–N1", "group": "NH₃", "length_ang": 1.967, "bond_order": 0.45, "charge": -0.75, "hydrogen_bonds_accepted": 0, "angle_from_the_leaving_atom": 173}, {"atoms": "Si2–N3", "group": "NH₃", "length_ang": 1.983, "bond_order": 0.45, "charge": -0.75, "hydrogen_bonds_accepted": 0, "angle_from_the_leaving_atom": 89}, {"atoms": "Si2–O4", "group": "OH", "length_ang": 1.721, "bond_order": 0.63, "charge": -0.94, "hydrogen_bonds_accepted": 0, "angle_from_the_leaving_atom": 97}, {"atoms": "Si2–O7", "group": "OH", "length_ang": 1.736, "bond_order": 0.59, "charge": -0.88, "hydrogen_bonds_accepted": 1, "angle_from_the_leaving_atom": 94}, {"atoms": "Si2–O10", "group": "OH₂", "length_ang": 1.846, "bond_order": 0.47, "charge": -0.77, "hydrogen_bonds_accepted": 0, "angle_from_the_leaving_atom": 90}], "other_changing_bonds": [{"atoms": "N5–H21", "length_ang": 1.314, "bond_order": 0.42}, {"atoms": "O8–H21", "length_ang": 1.213, "bond_order": 0.43}, {"atoms": "O8–H22", "length_ang": 1.291, "bond_order": 0.35}, {"atoms": "O10–H22", "length_ang": 1.142, "bond_order": 0.49}]}, {"point": "intermediate 4", "what": "an adduct", "molecules": "Si₂H₁₄N₃O₃⁺ + 2 H₂O", "free_energy_at_25_C_kJ_per_mol": {"ωB97M-V": -72.9, "PBE0-D3(BJ)": -69.6, "r²SCAN-D4": -75.2, "LC-ωPBE-D3(BJ)": -77.1, "CCSD(T)": -71.4, "ωB97M-V in C-PCM": -78.1}, "energy_without_thermal_terms_by_ωB97M-V_kJ_per_mol": -167.6, "centre": "Si2", "centre's_charge": 1.78, "centre's_neighbours": [{"atoms": "Si2–N5", "group": "NH₂(Si), which leaves", "length_ang": 1.987, "bond_order": 0.43, "charge": -0.93, "hydrogen_bonds_accepted": 0}, {"atoms": "Si2–N1", "group": "NH₃", "length_ang": 1.977, "bond_order": 0.43, "charge": -0.76, "hydrogen_bonds_accepted": 0, "angle_from_the_leaving_atom": 175}, {"atoms": "Si2–N3", "group": "NH₃", "length_ang": 1.962, "bond_order": 0.46, "charge": -0.75, "hydrogen_bonds_accepted": 0, "angle_from_the_leaving_atom": 89}, {"atoms": "Si2–O4", "group": "OH", "length_ang": 1.733, "bond_order": 0.61, "charge": -0.95, "hydrogen_bonds_accepted": 0, "angle_from_the_leaving_atom": 90}, {"atoms": "Si2–O7", "group": "OH", "length_ang": 1.726, "bond_order": 0.61, "charge": -0.92, "hydrogen_bonds_accepted": 0, "angle_from_the_leaving_atom": 92}, {"atoms": "Si2–O10", "group": "OH", "length_ang": 1.741, "bond_order": 0.58, "charge": -0.9, "hydrogen_bonds_accepted": 1, "angle_from_the_leaving_atom": 90}]}, {"point": "saddle 5", "what": "Between the two ends of its descents, Si2–N5 breaks.", "unstable_mode_per_cm": "105i", "that_mode_mostly_changes": ["Si2–N5"], "free_energy_at_25_C_kJ_per_mol": {"ωB97M-V": -51.3, "PBE0-D3(BJ)": -45.2, "r²SCAN-D4": -54.0, "LC-ωPBE-D3(BJ)": -50.4, "CCSD(T)": -48.7, "ωB97M-V in C-PCM": -51.3}, "energy_without_thermal_terms_by_ωB97M-V_kJ_per_mol": -142.8, "centre": "Si2", "centre's_charge": 1.82, "centre's_neighbours": [{"atoms": "Si2–N5", "group": "NH₂(Si), which leaves", "length_ang": 2.627, "bond_order": 0.15, "charge": -0.99, "hydrogen_bonds_accepted": 0}, {"atoms": "Si2–N1", "group": "NH₃", "length_ang": 1.962, "bond_order": 0.46, "charge": -0.76, "hydrogen_bonds_accepted": 0, "angle_from_the_leaving_atom": 83}, {"atoms": "Si2–N3", "group": "NH₃", "length_ang": 1.913, "bond_order": 0.48, "charge": -0.76, "hydrogen_bonds_accepted": 0, "angle_from_the_leaving_atom": 86}, {"atoms": "Si2–O4", "group": "OH", "length_ang": 1.684, "bond_order": 0.67, "charge": -0.94, "hydrogen_bonds_accepted": 0, "angle_from_the_leaving_atom": 176}, {"atoms": "Si2–O7", "group": "OH", "length_ang": 1.697, "bond_order": 0.66, "charge": -0.88, "hydrogen_bonds_accepted": 1, "angle_from_the_leaving_atom": 78}, {"atoms": "Si2–O10", "group": "OH", "length_ang": 1.69, "bond_order": 0.68, "charge": -0.91, "hydrogen_bonds_accepted": 0, "angle_from_the_leaving_atom": 80}]}, {"point": "the products' complex", "molecules": "SiH₉N₂O₃⁺ + SiH₅N + 2 H₂O", "free_energy_at_25_C_kJ_per_mol": {"ωB97M-V": -102.9, "PBE0-D3(BJ)": -102.0, "r²SCAN-D4": -110.1, "LC-ωPBE-D3(BJ)": -103.3, "CCSD(T)": -105.2, "ωB97M-V in C-PCM": -106.3}, "energy_without_thermal_terms_by_ωB97M-V_kJ_per_mol": -188.4, "centre": "Si2", "centre's_charge": 1.85, "centre's_neighbours": [{"atoms": "Si2–N5", "group": "NH₂(Si), which leaves", "length_ang": 3.982, "bond_order": 0, "charge": -1.0, "hydrogen_bonds_accepted": 1}, {"atoms": "Si2–N1", "group": "NH₃", "length_ang": 1.964, "bond_order": 0.44, "charge": -0.76, "hydrogen_bonds_accepted": 0}, {"atoms": "Si2–N3", "group": "NH₃", "length_ang": 1.952, "bond_order": 0.45, "charge": -0.77, "hydrogen_bonds_accepted": 0}, {"atoms": "Si2–O4", "group": "OH", "length_ang": 1.668, "bond_order": 0.71, "charge": -0.92, "hydrogen_bonds_accepted": 0}, {"atoms": "Si2–O7", "group": "OH", "length_ang": 1.65, "bond_order": 0.74, "charge": -0.94, "hydrogen_bonds_accepted": 0}, {"atoms": "Si2–O10", "group": "OH", "length_ang": 1.648, "bond_order": 0.74, "charge": -0.94, "hydrogen_bonds_accepted": 0}]}], "another_path": {"mechanism": "associative: the centre takes a new group, and the bond breaks afterwards", "points": ["the reactants' complex", "saddle 1", "intermediate 1", "saddle 2", "intermediate 2", {"point": "saddle 6", "what": "Between the two ends of its descents, H16 moves from O7 to N5, H20 moves from O8 to O7 and H23 moves from O10 to O8.", "unstable_mode_per_cm": "538i", "that_mode_mostly_changes": ["N5–H16", "O7–H16"], "free_energy_at_25_C_kJ_per_mol": {"ωB97M-V": 14.7, "PBE0-D3(BJ)": -0.7, "r²SCAN-D4": -8.3, "LC-ωPBE-D3(BJ)": 3.8, "CCSD(T)": 17.9, "ωB97M-V in C-PCM": 26.0}, "energy_without_thermal_terms_by_ωB97M-V_kJ_per_mol": -65.1, "centre": "Si2", "centre's_charge": 1.77, "centre's_neighbours": [{"atoms": "Si2–N5", "group": "NH(Si), which leaves", "length_ang": 1.81, "bond_order": 0.61, "charge": -1.11, "hydrogen_bonds_accepted": 1}, {"atoms": "Si2–N1", "group": "NH₃", "length_ang": 2.021, "bond_order": 0.41, "charge": -0.76, "hydrogen_bonds_accepted": 0, "angle_from_the_leaving_atom": 89}, {"atoms": "Si2–N3", "group": "NH₃", "length_ang": 1.98, "bond_order": 0.42, "charge": -0.76, "hydrogen_bonds_accepted": 0, "angle_from_the_leaving_atom": 91}, {"atoms": "Si2–O4", "group": "OH", "length_ang": 1.67, "bond_order": 0.72, "charge": -0.91, "hydrogen_bonds_accepted": 0, "angle_from_the_leaving_atom": 115}, {"atoms": "Si2–O10", "group": "O", "length_ang": 1.593, "bond_order": 0.95, "charge": -1.07, "hydrogen_bonds_accepted": 2, "angle_from_the_leaving_atom": 117}], "other_changing_bonds": [{"atoms": "N5–H16", "length_ang": 1.421, "bond_order": 0.32}, {"atoms": "O7–H16", "length_ang": 1.133, "bond_order": 0.51}, {"atoms": "O7–H20", "length_ang": 1.053, "bond_order": 0.61}, {"atoms": "O8–H20", "length_ang": 1.47, "bond_order": 0.23}, {"atoms": "O8–H23", "length_ang": 1.029, "bond_order": 0.66}, {"atoms": "O10–H23", "length_ang": 1.539, "bond_order": 0.19}], "other_imaginary_modes_counted_as_real_per_cm": ["56i"]}, {"point": "intermediate 5", "what": "an adduct", "molecules": "Si₂H₁₂N₃O₂⁺ + 3 H₂O", "free_energy_at_25_C_kJ_per_mol": {"ωB97M-V": -7.7, "PBE0-D3(BJ)": -14.3, "r²SCAN-D4": -18.1, "LC-ωPBE-D3(BJ)": -15.1, "CCSD(T)": -8.6, "ωB97M-V in C-PCM": 0.7}, "energy_without_thermal_terms_by_ωB97M-V_kJ_per_mol": -98.2, "centre": "Si2", "centre's_charge": 1.78, "centre's_neighbours": [{"atoms": "Si2–N5", "group": "NH₂(Si), which leaves", "length_ang": 1.875, "bond_order": 0.51, "charge": -0.96, "hydrogen_bonds_accepted": 0}, {"atoms": "Si2–N1", "group": "NH₃", "length_ang": 1.999, "bond_order": 0.43, "charge": -0.76, "hydrogen_bonds_accepted": 0, "angle_from_the_leaving_atom": 88}, {"atoms": "Si2–N3", "group": "NH₃", "length_ang": 1.968, "bond_order": 0.44, "charge": -0.76, "hydrogen_bonds_accepted": 0, "angle_from_the_leaving_atom": 89}, {"atoms": "Si2–O4", "group": "OH", "length_ang": 1.661, "bond_order": 0.73, "charge": -0.9, "hydrogen_bonds_accepted": 0, "angle_from_the_leaving_atom": 112}, {"atoms": "Si2–O10", "group": "O", "length_ang": 1.58, "bond_order": 1.01, "charge": -1.07, "hydrogen_bonds_accepted": 2, "angle_from_the_leaving_atom": 117}]}, {"point": "saddle 7", "what": "Between the two ends of its descents, Si2–N5 breaks.", "unstable_mode_per_cm": "149i", "that_mode_mostly_changes": ["Si2–N5"], "free_energy_at_25_C_kJ_per_mol": {"ωB97M-V": 0.9, "PBE0-D3(BJ)": -1.7, "r²SCAN-D4": -8.9, "LC-ωPBE-D3(BJ)": -0.6, "CCSD(T)": 3.3, "ωB97M-V in C-PCM": 6.6}, "energy_without_thermal_terms_by_ωB97M-V_kJ_per_mol": -83.6, "centre": "Si2", "centre's_charge": 1.81, "centre's_neighbours": [{"atoms": "Si2–N5", "group": "NH₂(Si), which leaves", "length_ang": 2.486, "bond_order": 0.19, "charge": -0.98, "hydrogen_bonds_accepted": 0}, {"atoms": "Si2–N1", "group": "NH₃", "length_ang": 1.897, "bond_order": 0.49, "charge": -0.78, "hydrogen_bonds_accepted": 0, "angle_from_the_leaving_atom": 171}, {"atoms": "Si2–N3", "group": "NH₃", "length_ang": 1.862, "bond_order": 0.53, "charge": -0.77, "hydrogen_bonds_accepted": 0, "angle_from_the_leaving_atom": 79}, {"atoms": "Si2–O4", "group": "OH", "length_ang": 1.621, "bond_order": 0.8, "charge": -0.92, "hydrogen_bonds_accepted": 0, "angle_from_the_leaving_atom": 85}, {"atoms": "Si2–O7", "group": "O", "length_ang": 1.562, "bond_order": 1.06, "charge": -1.05, "hydrogen_bonds_accepted": 2, "angle_from_the_leaving_atom": 86}]}, "the products' complex"]}, "net_reaction": {"about": "That bond's reaction with the neutral reagent, between separate molecules in the continuum with no explicit water, each at 1 mol/L but for water, which is pure. Against eight measured equilibria, ωB97M-V's net reactions are 28 kJ/mol (109%) too favourable for the four in which HF replaces a borate's OH, and 6 (47%) off on average for the rest.", "smiles": "N[Si](N)(O)N[SiH3] + O >> N[SiH3] + N[Si](N)(O)O", "free_energy_at_25_C_kJ_per_mol": {"ωB97M-V": -39.7, "PBE0-D3(BJ)": -37.1, "r²SCAN-D4": -42.0, "LC-ωPBE-D3(BJ)": -36.2, "CCSD(T)": -38.1, "ωB97M-V in C-PCM": -42.7}, "energy_without_thermal_terms_by_ωB97M-V_kJ_per_mol": -24.9}, "other_saddles_or_held_points": {"about": "These are the structures' own B3LYP-D4 energies, with no thermal terms, above the reactants' complex. None is on the paths above.", "list": [{"between": ["the products' complex", "an adduct"], "is_a_saddle": true, "energy_kJ_per_mol": 1.5, "changing_bonds_ang": ["Si–N 2.85"]}, {"between": ["an adduct", "an adduct"], "is_a_saddle": true, "energy_kJ_per_mol": 22.3, "changing_bonds_ang": ["N–H 1.35", "O–H 1.18"]}, {"between": ["intermediate 2", "an adduct"], "is_a_saddle": true, "energy_kJ_per_mol": 26.4, "changing_bonds_ang": ["N–H 1.63", "O–H 1.15", "O–H 1.04", "O–H 1.27"]}, {"between": ["intermediate 2", "an adduct"], "is_a_saddle": true, "energy_kJ_per_mol": 29.3, "changing_bonds_ang": ["N–H 1.20", "O–H 1.34"]}, {"between": ["an adduct", "an adduct"], "is_a_saddle": true, "energy_kJ_per_mol": 32.8, "changing_bonds_ang": ["N–H 1.13", "O–H 1.46", "O–H 1.21", "O–H 1.22"]}, {"between": ["intermediate 2", "an adduct"], "is_a_saddle": true, "energy_kJ_per_mol": 48.8, "changing_bonds_ang": ["O–H 1.35", "O–H 1.25", "O–H 1.11", "O–H 1.18"]}]}, "starts_in_the_search": 10920, "series": ["Si–NHSiH₃, with NH₂ or OH on the centre, in which what changes is the number of OH groups on the centre", "Si(NH₂)₂(OH)–NHSiH₃ with each etchant"], "structures_ang": {"the separate cluster": ["N -0.468 0.579 2.081", "Si -0.015 0.574 0.437", "N 1.290 1.677 0.331", "O -1.118 1.071 -0.710", "N 0.180 -1.072 -0.034", "Si -0.251 -1.839 -1.521", "H -0.494 1.441 2.620", "H -1.112 -0.114 2.453", "H 1.650 1.953 -0.581", "H 2.042 1.643 1.017", "H -1.260 2.024 -0.802", "H 0.674 -1.667 0.631", "H -1.722 -1.955 -1.709", "H 0.326 -3.207 -1.509", "H 0.279 -1.109 -2.703"], "the reactants' complex": ["N -1.422 0.135 -0.802", "Si 0.164 -0.740 -1.124", "N 1.087 0.498 -1.864", "O 0.714 -1.233 0.309", "N -0.171 -2.125 -2.042", "Si -0.447 -3.762 -1.512", "O 1.624 2.435 0.174", "O 1.489 0.476 2.140", "O -1.089 2.383 0.815", "O -0.924 1.203 3.369", "H -2.100 -0.483 -0.338", "H -1.880 0.458 -1.664", "H 2.016 0.233 -2.198", "H 0.630 1.058 -2.587", "H 1.002 -0.587 1.029", "H -0.194 -1.990 -3.055", "H -1.261 -3.751 -0.273", "H -1.171 -4.474 -2.592", "H 0.817 -4.488 -1.228", "H 1.533 1.830 -0.605", "H 2.254 3.125 -0.082", "H -1.542 0.479 3.562", "H -1.313 0.987 -0.180", "H 0.685 0.718 2.651", "H -1.095 2.029 1.731", "H -0.143 2.575 0.632", "H 1.664 1.257 1.568", "H -0.924 1.756 4.166"], "saddle 1": ["N -2.732 0.290 -0.697", "Si -0.969 -0.277 -0.334", "N -0.173 0.897 -1.299", "O -1.118 -0.046 1.266", "N -1.043 -1.886 -0.897", "Si -0.073 -2.717 -2.068", "O 0.769 -0.214 3.172", "O 1.381 -0.787 0.114", "O 0.632 3.021 0.428", "O 2.391 1.308 1.571", "H -3.422 -0.282 -0.196", "H -2.971 0.223 -1.694", "H 0.769 0.684 -1.622", "H -0.706 1.313 -2.064", "H -0.383 -0.162 1.924", "H -1.716 -2.476 -0.400", "H -0.937 -3.629 -2.860", "H 0.550 -1.715 -2.963", "H 1.002 -3.541 -1.456", "H 0.453 0.237 3.970", "H 1.446 0.386 2.783", "H 3.311 1.611 1.601", "H -2.907 1.262 -0.413", "H 1.456 -1.568 0.684", "H 0.983 3.743 -0.116", "H 0.298 2.346 -0.219", "H 1.854 -0.070 0.601", "H 1.855 2.048 1.183"], "intermediate 1": ["N 0.866 0.874 2.608", "Si 0.596 0.173 0.799", "N 0.558 1.785 0.146", "O 0.358 -0.538 -0.952", "N -0.872 -0.606 1.268", "Si -1.771 -1.846 0.464", "O -2.080 2.334 -0.670", "O 2.039 -0.638 0.964", "O -1.185 0.671 -2.635", "O 2.612 -1.763 -1.588", "H 1.744 1.399 2.684", "H 0.926 0.118 3.299", "H 0.898 1.907 -0.808", "H 0.903 2.556 0.716", "H 1.130 -0.991 -1.386", "H -1.226 -0.396 2.201", "H -2.459 -1.383 -0.768", "H -2.814 -2.298 1.423", "H -0.940 -3.021 0.097", "H -2.713 1.893 -0.084", "H 2.596 -2.708 -1.808", "H -1.661 1.280 -2.013", "H 0.120 1.503 2.925", "H 2.399 -1.111 0.191", "H -0.228 -0.083 -1.651", "H -1.864 0.069 -2.979", "H -1.189 2.182 -0.250", "H 3.258 -1.364 -2.192"], "saddle 2": ["N 0.884 0.847 2.603", "Si 0.606 0.178 0.703", "N 0.443 1.872 0.200", "O 0.360 -0.394 -0.952", "N -0.804 -0.661 1.267", "Si -1.709 -1.838 0.384", "O -1.931 2.267 -0.876", "O 2.137 -0.479 0.889", "O -1.317 0.643 -2.551", "O 2.631 -1.934 -1.486", "H 1.731 1.417 2.682", "H 1.003 0.067 3.256", "H 0.926 2.071 -0.679", "H 0.705 2.600 0.864", "H 1.050 -0.977 -1.324", "H -1.095 -0.552 2.237", "H -2.483 -1.285 -0.757", "H -2.693 -2.416 1.341", "H -0.885 -2.960 -0.138", "H -2.650 1.939 -0.311", "H 2.625 -2.905 -1.492", "H -1.729 1.454 -1.775", "H 0.110 1.416 2.961", "H 2.462 -1.006 0.133", "H -0.612 0.152 -1.970", "H -2.022 0.001 -2.739", "H -1.043 2.161 -0.331", "H 3.300 -1.677 -2.139"], "intermediate 2": ["N 1.975 -0.704 1.559", "Si 1.146 -0.044 -0.119", "N 0.397 0.531 -1.828", "O 2.640 0.324 -0.758", "N 0.231 1.172 0.736", "Si 0.478 1.977 2.265", "O 0.547 -1.574 -0.275", "O -2.534 -0.061 -1.719", "O -2.427 -0.097 1.016", "O -1.123 -2.318 -2.302", "H 1.280 -1.009 2.249", "H 2.619 -0.067 2.041", "H -0.634 0.466 -1.873", "H 0.758 -0.042 -2.598", "H 3.438 0.196 -0.228", "H -2.380 -1.001 1.363", "H 0.298 1.019 3.383", "H -0.528 3.059 2.361", "H 1.842 2.556 2.390", "H -3.371 0.275 -2.074", "H -1.501 0.232 1.040", "H -1.784 -1.595 -2.181", "H -1.593 -3.136 -2.080", "H 0.650 1.498 -2.053", "H -0.284 1.793 0.107", "H -2.633 -0.075 -0.734", "H -0.035 -1.835 -1.031", "H 2.527 -1.541 1.342"], "saddle 3": ["N -1.020 -0.722 0.737", "Si 0.255 0.723 0.436", "N -1.051 1.822 1.391", "O 0.876 2.110 -0.332", "N 1.237 0.421 1.846", "Si 2.572 -0.661 1.939", "O -1.420 1.106 -1.257", "O 0.096 -2.468 -2.094", "O -2.219 -1.112 -2.579", "O 1.009 -0.326 -0.685", "H -1.932 -0.609 0.284", "H -0.639 -1.610 0.398", "H -0.630 2.682 1.761", "H -1.802 2.114 0.757", "H 0.934 2.919 0.194", "H -1.405 -1.674 -2.516", "H 3.122 -0.583 3.318", "H 3.671 -0.334 0.990", "H 2.188 -2.075 1.675", "H 0.683 -2.645 -2.845", "H 1.062 0.966 2.689", "H 1.680 0.122 -1.220", "H 0.508 -1.709 -1.610", "H -1.497 1.363 2.193", "H -1.709 0.337 -1.817", "H -2.396 -1.019 -3.527", "H -0.975 1.720 -1.861", "H -1.198 -0.856 1.738"], "intermediate 3": ["N -1.152 1.857 1.323", "Si 0.113 0.776 0.253", "N -1.038 -0.751 0.735", "O 0.753 2.226 -0.432", "N 1.166 0.563 1.663", "Si 2.515 -0.493 1.757", "O -1.253 1.020 -1.162", "O 0.137 -2.557 -2.009", "O -1.992 -1.004 -2.605", "O 0.991 -0.331 -0.760", "H -1.967 2.150 0.776", "H -1.513 1.406 2.170", "H -1.141 -0.822 1.751", "H -1.984 -0.750 0.340", "H 1.529 2.533 0.056", "H -1.539 0.228 -1.733", "H 3.101 -0.356 3.120", "H 3.600 -0.193 0.781", "H 2.164 -1.928 1.568", "H 0.725 -2.778 -2.746", "H 0.992 1.116 2.500", "H 1.610 0.130 -1.342", "H 0.548 -1.768 -1.565", "H -0.604 -1.630 0.437", "H -1.280 -1.682 -2.460", "H -2.810 -1.406 -2.274", "H -0.982 1.726 -1.771", "H -0.690 2.718 1.631"], "saddle 4": ["N 1.520 -0.838 -1.751", "Si 0.602 0.206 -0.360", "N -0.009 1.333 -1.874", "O 2.042 1.142 -0.254", "N -0.431 1.260 0.815", "Si -0.348 0.915 2.548", "O 1.010 -0.962 0.858", "O -2.675 0.654 -0.104", "O -0.573 -3.107 0.683", "O -0.887 -0.807 -0.767", "H 0.887 -1.235 -2.453", "H 2.013 -1.630 -1.328", "H -0.568 0.823 -2.566", "H 0.793 1.733 -2.370", "H 2.117 1.711 0.523", "H -0.174 -3.843 0.193", "H 1.037 0.892 3.071", "H -1.041 -0.359 2.831", "H -1.078 2.014 3.233", "H -3.266 0.287 0.571", "H -1.678 1.070 0.446", "H -1.854 -0.256 -0.509", "H -0.909 -1.703 -0.347", "H -0.582 2.131 -1.584", "H -0.273 2.262 0.659", "H 0.178 -2.506 0.913", "H 1.920 -0.895 1.177", "H 2.229 -0.294 -2.253"], "intermediate 4": ["N 1.700 -1.590 -1.543", "Si 0.950 -0.360 -0.190", "N 0.140 0.599 -1.697", "O 2.330 0.663 -0.418", "N 0.150 0.975 1.044", "Si -0.026 0.465 2.759", "O 1.580 -1.288 1.123", "O -3.107 -0.621 -0.522", "O -2.238 1.946 -0.374", "O -0.530 -1.276 -0.157", "H 1.003 -2.237 -1.923", "H 2.430 -2.168 -1.116", "H 0.840 1.127 -2.226", "H -0.583 1.272 -1.412", "H 2.921 0.746 0.342", "H -2.814 2.554 0.111", "H 1.305 0.441 3.393", "H -0.724 -0.831 2.821", "H -0.860 1.501 3.418", "H -3.375 -0.919 -1.404", "H -0.769 1.296 0.684", "H -2.158 -0.904 -0.425", "H -0.505 -1.995 0.489", "H -0.324 -0.035 -2.356", "H 0.739 1.816 1.006", "H -2.727 1.088 -0.433", "H 2.511 -1.152 1.343", "H 2.141 -1.116 -2.337"], "saddle 5": ["N 0.130 0.442 -2.637", "Si -0.601 0.837 -0.860", "N -1.139 0.917 0.974", "O -1.334 2.274 -1.342", "N 0.712 -1.333 -0.173", "Si -0.239 -2.800 -0.088", "O 0.896 1.458 -0.355", "O 0.441 -0.627 2.972", "O 2.210 1.256 2.049", "O -1.823 -0.310 -1.074", "H 0.674 -0.425 -2.695", "H -0.616 0.359 -3.337", "H -2.145 0.752 1.066", "H -0.667 0.252 1.612", "H -2.248 2.178 -1.645", "H 1.731 1.390 1.195", "H 0.556 -3.979 0.351", "H -0.772 -3.089 -1.439", "H -1.335 -2.598 0.884", "H 0.122 -0.446 3.868", "H 1.130 0.060 2.798", "H -1.893 -0.770 -1.921", "H 1.505 -1.385 -0.817", "H -0.955 1.849 1.358", "H 1.096 -1.044 0.729", "H 2.195 2.119 2.489", "H 1.630 1.473 -0.983", "H 0.741 1.193 -2.977"], "the products' complex": ["N 0.226 0.137 3.405", "Si 0.564 -0.369 1.537", "N 0.921 -0.895 -0.309", "O 0.979 -1.926 1.966", "N -2.560 -1.050 -0.837", "Si -2.548 -0.354 -2.440", "O 1.720 0.807 1.521", "O 0.647 1.507 -2.057", "O 3.056 1.571 -0.733", "O -1.009 0.002 1.217", "H 1.059 0.067 4.000", "H -0.085 1.112 3.459", "H 1.894 -1.188 -0.440", "H 0.345 -1.691 -0.600", "H 0.945 -2.183 2.899", "H -2.343 -2.050 -0.804", "H -1.278 -0.755 -3.086", "H -2.623 1.119 -2.304", "H -3.679 -0.801 -3.298", "H 0.549 1.416 -3.018", "H -3.431 -0.913 -0.316", "H 3.422 2.462 -0.628", "H -1.475 -0.346 0.406", "H 0.747 -0.129 -0.980", "H 2.222 1.039 0.701", "H 2.268 1.679 -1.313", "H -0.026 2.156 -1.797", "H -0.509 -0.425 3.848"], "saddle 6": ["N -1.557 -0.891 0.971", "Si 0.208 0.083 0.829", "N 2.010 0.902 0.813", "O 0.640 -0.501 2.332", "N 0.650 -0.984 -0.565", "Si 1.103 -2.682 -0.317", "O -1.103 -0.670 -2.390", "O -2.098 1.470 -1.527", "O 0.378 3.897 0.894", "O -0.529 1.455 0.499", "H -2.125 -0.439 1.694", "H -2.099 -0.812 0.105", "H 2.778 0.240 0.963", "H 2.206 1.401 -0.060", "H -0.003 -1.003 2.852", "H -0.353 -0.878 -1.566", "H 1.277 -3.304 -1.649", "H 2.363 -2.786 0.454", "H 0.005 -3.343 0.421", "H -1.581 0.228 -2.119", "H 1.402 -0.543 -1.108", "H -1.886 2.235 -2.083", "H -1.492 1.539 -0.698", "H 2.079 1.601 1.560", "H 0.970 4.092 0.154", "H 0.058 2.959 0.727", "H -1.772 -1.376 -2.391", "H -1.530 -1.889 1.205"], "intermediate 5": ["N -1.589 -0.886 0.880", "Si 0.160 0.080 0.915", "N 1.980 0.824 0.974", "O 0.561 -0.676 2.338", "N 0.670 -0.936 -0.576", "Si 1.294 -2.631 -0.296", "O -1.368 -0.724 -2.482", "O -2.189 1.639 -1.410", "O 0.537 3.889 0.520", "O -0.530 1.474 0.636", "H -2.180 -0.505 1.627", "H -2.103 -0.711 0.010", "H 2.737 0.144 1.107", "H 2.212 1.378 0.142", "H -0.098 -1.212 2.802", "H -0.134 -0.967 -1.264", "H 1.536 -3.209 -1.631", "H 2.534 -2.493 0.489", "H 0.232 -3.342 0.439", "H -1.743 0.146 -2.183", "H 1.388 -0.422 -1.106", "H -1.950 2.423 -1.926", "H -1.563 1.633 -0.622", "H 2.040 1.473 1.765", "H 1.097 3.903 -0.270", "H 0.161 2.960 0.552", "H -2.109 -1.348 -2.445", "H -1.580 -1.904 1.014"], "saddle 7": ["N -2.529 0.427 0.975", "Si -0.691 0.445 0.503", "N -0.678 2.294 0.286", "O -0.167 0.072 1.991", "N 1.709 0.860 0.006", "Si 2.061 0.956 -1.719", "O -0.690 -0.443 -0.781", "O -2.866 -1.571 -1.854", "O 0.868 -2.614 -0.474", "O 1.632 -1.893 2.055", "H -2.811 -0.538 1.186", "H -3.150 0.742 0.219", "H -1.586 2.754 0.443", "H -0.014 2.750 0.927", "H 0.580 -0.585 2.086", "H 2.063 1.654 0.548", "H 3.411 1.523 -1.971", "H 1.985 -0.402 -2.294", "H 1.057 1.854 -2.340", "H -3.010 -2.390 -1.357", "H 2.117 0.025 0.435", "H 2.575 -1.668 2.090", "H 1.475 -2.235 1.136", "H -0.392 2.565 -0.665", "H 0.299 -1.816 -0.662", "H 1.574 -2.581 -1.137", "H -2.057 -1.163 -1.441", "H -2.765 0.981 1.809"]}, "run_times": ["search by a learned potential (OrbMol-v2) plus a model of solvation (28 atoms): 933 s on 32 vCPUs (AMD EPYC).", "convergence of saddles, with the descents to their ends, by B3LYP-D4 in C-PCM water, in PySCF, 14 runs (28 atoms): 307 to 1,394 s each on 8 vCPUs (AMD EPYC, Intel Xeon).", "relaxation of the lowest candidates by B3LYP-D4 in C-PCM water, in PySCF, 9 runs (28 atoms): 342 to 535 s each on 8 vCPUs (AMD EPYC, Intel Xeon).", "vibrations by B3LYP-D4 in C-PCM water, in PySCF, 15 runs (15 to 28 atoms): 123 to 1,080 s each on 16 vCPUs (AMD EPYC, Intel Xeon).", "search by a learned potential (OrbMol-v2) plus a model of solvation, 3 runs (11 to 15 atoms): 59 to 310 s each on 16 vCPUs (AMD EPYC, Intel Xeon).", "relaxation of the lowest candidates by B3LYP-D4 in C-PCM water, in PySCF, 5 runs (3 to 15 atoms): 17 to 186 s each on 4 vCPUs (AMD EPYC).", "vibrations by B3LYP-D4 in C-PCM water, in PySCF, 4 runs (3 to 13 atoms): 7 to 155 s each on 4 vCPUs (AMD EPYC, Intel Xeon).", "search by a learned potential (OrbMol-v2) plus a model of solvation, 2 runs (3 to 7 atoms): 10 to 22 s each on 4 vCPUs (AMD EPYC).", "def2-TZVPD single points in PySCF, in four functionals in SMD water, and in ωB97M-V also in C-PCM and a vacuum, 19 runs (3 to 28 atoms): 18 to 1,100 s each on 4 vCPUs (AMD EPYC)."]}